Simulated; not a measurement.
{"material": "amorphous C₈₄Si₉O₇ at 2.307 g/cm³", "nominal_atomic_percent": {"C": 84.0, "O": 7.0, "Si": 9.0}, "how_its_cells_were_made": "Learned potentials (NEPs) cooled 6 melts of about 100 atoms (starting temperature 4500 to 4900 K) at 160 to 680 K/ps, at the stated density. Of several coolings of each, the amorphous one of lowest energy was annealed by the learned potential PET-MAD. The amorphous ones were 4 from NEP89. VASP, in r²SCAN+rVV10 without spin, then relaxed each glass's atoms at 0 K. Springs hindered gas molecules from forming while it was hot, and O from bonding to C or H. The density is an input. So fast a quench leaves far more dangling bonds than a real film has, and the composition may really crystallise or unmix.", "cell": "Number 4 of 4. One cell's values scatter about the glass's.", "atoms_in_the_cell": {"C": 84, "O": 7, "Si": 9}, "structure": {"method": "A learned potential's quench, last relaxed in r²SCAN+rVV10 by our DFT code.", "cubic_cell_side_angstrom": 9.962, "positions_angstrom": {"C": [[4.04, 7.47, 1.41], [8.75, 1.2, 8.36], [5.44, 1.01, 7.48], [6.22, 5.58, 6.91], [4.83, 2.26, 5.54], [7.29, 8.34, 3.4], [9.77, 2.23, 6.21], [7.52, 1.33, 2.74], [4.24, 4.6, 6.37], [2.86, 1.03, 9.28], [1.0, 6.9, 4.3], [4.44, 6.8, 2.46], [0.33, 3.72, 6.11], [1.82, 3.64, 6.64], [9.17, 5.27, 8.05], [3.04, 2.54, 8.75], [0.9, 1.42, 4.1], [7.24, 8.82, 2.01], [9.13, 4.41, 6.94], [3.3, 9.94, 1.69], [9.91, 8.39, 2.91], [9.72, 1.95, 7.7], [7.95, 3.9, 3.58], [6.87, 6.39, 7.91], [2.04, 9.26, 4.84], [4.86, 5.87, 6.49], [2.75, 2.36, 1.2], [7.37, 9.35, 4.35], [5.59, 8.58, 7.58], [2.61, 2.76, 2.53], [9.39, 2.34, 0.57], [8.7, 6.26, 3.76], [2.86, 4.49, 6.14], [1.23, 9.96, 5.97], [7.81, 9.83, 5.73], [3.41, 1.9, 3.42], [1.52, 9.75, 7.44], [5.22, 3.48, 6.44], [0.64, 1.25, 5.41], [6.7, 9.71, 9.36], [3.17, 0.43, 3.24], [1.61, 0.18, 3.57], [2.51, 3.22, 0.07], [4.92, 0.97, 6.14], [7.37, 0.29, 1.69], [3.1, 1.06, 0.77], [4.25, 2.58, 4.29], [2.38, 5.61, 5.47], [0.49, 2.94, 9.8], [8.04, 6.03, 8.56], [1.21, 5.58, 4.75], [3.25, 8.66, 1.15], [2.04, 7.77, 4.79], [7.24, 7.87, 0.92], [1.93, 2.92, 7.8], [6.67, 4.45, 3.7], [6.4, 5.86, 3.65], [6.06, 7.52, 8.56], [0.72, 9.34, 2.78], [7.44, 0.62, 0.3], [9.33, 2.76, 1.94], [8.19, 2.65, 2.75], [7.65, 1.22, 5.36], [0.4, 9.18, 7.0], [4.2, 7.12, 6.15], [4.97, 5.91, 3.25], [2.21, 9.93, 8.67], [9.8, 7.18, 3.62], [1.42, 4.13, 0.11], [4.44, 9.65, 5.63], [0.33, 4.41, 4.54], [8.49, 1.46, 9.74], [0.69, 2.6, 8.45], [7.89, 3.67, 6.48], [5.92, 9.85, 8.12], [7.41, 6.83, 3.6], [6.76, 8.34, 9.64], [6.56, 4.21, 6.6], [7.32, 0.8, 4.0], [8.26, 2.42, 5.93], [2.97, 6.93, 5.48], [8.96, 4.86, 3.97], [4.73, 8.44, 6.45], [3.47, 9.66, 4.57]], "O": [[7.04, 4.95, 0.9], [9.47, 5.79, 0.86], [1.01, 7.26, 9.51], [4.68, 5.22, 9.72], [3.31, 7.29, 8.73], [5.95, 3.05, 9.33], [5.08, 3.46, 1.74]], "Si": [[8.58, 9.52, 7.37], [0.53, 5.66, 9.52], [4.56, 6.83, 9.63], [4.94, 2.6, 8.15], [4.92, 3.99, 3.29], [7.97, 6.21, 0.47], [5.71, 4.19, 0.48], [0.88, 3.05, 3.14], [2.28, 8.29, 9.53]]}}, "density": {"method": "It's an input.", "g_per_cm3": 2.31}, "pressure": {"method": "The static pressure at that density, in r²SCAN+rVV10 by our DFT code.", "known_error": "It was within 1.5 GPa of VASP's in 19 films. It depends on the quench, and isn't a prediction of a deposited film's stress.", "gpa": -3.6}, "thermal_conductivity": {"method": "Calculated by the harmonic theory of Allen and Feldman, in r²SCAN+rVV10 without spin, by our plane-wave PAW DFT code. That relaxed the cell's atoms again at its volume, to 0.003 eV/Å, and found its force constants by perturbation theory, at 500 eV and the k-point (¼, ¼, ¼). They were interpolated to 4×4×4 wavevectors. The long-ranged forces of the Born charges are left out in this cell, where the filled and empty levels at that k-point, which may be a defect's, lie within 0.5 eV, and the levels there are smeared by 0.05 eV. A mode's diffusivity sums its couplings to the others by the heat flux, and we gave that sum's delta function a Gaussian's standard deviation of 2.4 meV, which is four spacings of the lower half of the modes. The modes have Bose–Einstein statistics, and the structure is frozen at every temperature. Anharmonicity, the long free paths of sound waves, any electrons' heat and a film's interfaces are left out.", "known_error": "It failed its check, and can read far too low. For 17 films of silicon nitride, silicon and carbon at room temperature, it gave a median 0.7 of the measured value, and 0.4 to 1.0 for eight in ten. It told them apart no better than one constant does. Hydrogenated silicon came out at a third of the measured value, and a bulk diamond-like carbon at under a tenth. Three carbon films read 0.8 to 1.5 at room temperature, and 0.4 to 0.9 at 100 K.", "cautions": ["Some of these results are doubtful; see the notes after them."], "at_300_k_w_per_m_k": 1.31, "along_x_y_and_z_at_300_k_w_per_m_k": [1.12, 1.54, 1.28], "by_temperature_w_per_m_k": {"100 K": 0.378, "150 K": 0.658, "200 K": 0.916, "250 K": 1.13, "300 K": 1.31, "400 K": 1.58, "500 K": 1.75, "600 K": 1.86}, "notes_on_the_results": {"cautions": ["In this cell, halving or doubling the Gaussian changes the value at 100 K by 11%."]}}, "notes_on_the_results": {"remarks": ["2 of the 6 melts ended with crystallites or stacked layers, and are left out."]}, "run_times": ["r²SCAN+rVV10 relaxation, perturbation theory and Allen–Feldman sums in our DFT code (100 atoms): 402 s on 16 vCPUs (AMD EPYC)."]}